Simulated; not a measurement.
{"property": "core-level binding energies and their shifts (XPS)", "surface": "bare α-Al₂O₃(0001)", "species": "O (oxygen atom), adsorbed whole. It is bonded to 1 Al and 1 O of the surface.", "structure_from": "r²SCAN+rVV10 in our DFT code relaxed it, after a search with a learned potential. It's the lowest structure found in which the adsorbate stays whole, and its reactions, which may lead lower, weren't searched for. In that functional it lies at -2.04 eV from the clean slab and the free adsorbate.", "series": ["Core levels after adsorption of single atoms on bare α-Al₂O₃(0001), changing the element", "Core levels after adsorption of OHx on bare α-Al₂O₃(0001), changing the number of H", "Core levels after adsorption of O on bare oxides, changing the oxide", "Core levels after adsorption of O on bare Al₂O₃, changing its form and face", "Core levels after adsorption of O on α-Al₂O₃(0001), changing how the surface is ended"], "slab": "The slab was cut from the bulk crystal, with 4 Al–O₃–Al layers, of which the lowest is held. Its back is bare and relaxed. Here its cell has 56 Al and 85 O in all, on 1.37 nm², which makes 0.73 of the added species per nm².", "definition": "A binding energy is the energy that takes one electron out of that atom's core shell, with the other electrons relaxed and the nuclei held, as in the main line of an X-ray photoelectron spectrum (XPS). It counts from the clean face's vacuum level, with the substrate's own lines held where they are on the clean face, as spectra are aligned in practice. A measured spectrum counts from the sample's Fermi level, and so lies several eV lower, so it's the distances between the lines here, the substrate's included, that compare with one. A shift is this line less the other, so that a positive one is a higher binding energy. Its initial-state part is the change in the depth of the shell's Kohn–Sham level without a hole, and its final-state part is the rest, which is negative where the hole is better screened. Satellites, multiplets and vibrations are left out.", "method": "Plane-wave PAW DFT in VASP 6.6.1, in r²SCAN, HSE06 and PBEsol, all on that one structure, with a cutoff of 450 eV, real-space projectors, Gaussian smearing of 0.05 eV, the Γ point, and the Coulomb kernel cut off across the vacuum. The PAW files are Al_GW and O. Each energy is the difference of two self-consistent total energies, with and without the hole (ΔSCF). The hole is spherical and has no spin, and the rest of the core is frozen. The runs have no spin. The electron leaves the slab. Our own classical correction turns the thin slab, with a hole in every cell, into a thick solid with one hole. It treats the hole as a charge in a layered dielectric (after Komsa and Pasquarello, Phys. Rev. Lett. 110, 095505, 2013), whose permittivity is the slab's own answer to a field in r²SCAN. With a hole the bands' fillings are held, with few or no empty bands, so VASP's warnings of too few bands and of their order are expected. The energy is minimised until a step gains under 3 meV, or for at most 16 steps (twice, if those still gain over 30), in PBEsol from the ground state's orbitals, and then in each other functional from the last one's. That aims at the state which grows out of the ground state, though where the hole pulls an empty level down, electrons can drift into it. Charges are Bader's, from critic2, and count the hole's own. They're only a rough guide to a shift, since a hole makes its atom's basin swell, and the border between two atoms of one element moves easily. So a species' gain of Bader electrons overstates what the hole draws from the slab, most of all where its atom is bonded to the surface. A bond here is a distance within about 0.4 Å of the sum of two covalent radii.", "scale": "The calculation gives only differences, so each functional is made to match one measured line of each element, which no shift depends on: O 1s at 539.9 eV in H2O gas (as given by Ozaki et al., 2016); Al 2p3/2 at 72.7 eV from the Fermi level in aluminium (as given by Preobrajenski et al., 2021), with HSE06 made to match r²SCAN on AlCl3 gas instead. ", "known_errors": "Our lab check was on OH, water and small molecules on oxides, half of them on TiO₂. r²SCAN missed 14 measured shifts between two lines of one element in one sample by 0.30 eV on average, or 11% of their mean size (HSE06 by 0.31 eV and PBEsol by 0.29 eV), and by 1.1 at most, and had the right sign in 14 of the 14 of 0.2 eV or more. It missed 4 distances between lines of unlike elements by 0.34 eV on average, or 0.16% (HSE06 by 0.26 eV and PBEsol by 0.53 eV), and by 0.5 at most. That met our own marks. The scale of Al is set in a metallic crystal, and carries over to other materials less well. On such scales r²SCAN's binding energies of gases were off from measurements by -0.1 to +0.1 eV for Sn, -1.2 to -0.3 eV for Ti, -1.1 to -0.3 eV for Cr, +0.3 to +0.4 eV for Fe and +0.2 to +0.9 eV for Co (at most 0.3%), and no other element was tested. A distance between such a line and another element's has that error too, and shifts between like compounds should be surer. On the molecules by which we chose the PAW files, r²SCAN's shifts differed on average from those of all-electron PySCF, whose whole core relaxes, by 0.03 eV for O (2%; 8 molecules; 0.05 eV in the final-state part alone) and 0.15 eV for Al (6%; 6 molecules; 0.09 eV in the final-state part alone). In tests on a few insulators and semiconductors, a line moved by 0.03 eV on average and 0.16 at most with the holes twice as far apart, at the same coverage (21 holes, in PBEsol); by 0.03 eV on average and 0.10 at most with a thicker slab (9 holes, in PBEsol); by 0.01 eV on average and 0.08 at most with a finer k-mesh (15 holes, in PBEsol); by 0.03 eV on average and 0.13 at most with a cutoff of 600 eV and exact projectors (9 holes, in r²SCAN). Between our thin slabs of one compound, the distance of the substrate's own lines from each other varies by up to about 0.4 eV (0.7 in SrTiO₃). No shift of a surface species from a free molecule was checked against measurements, and such a one also has the error of the face's vacuum level. The lines are for this coverage, and include the field of the species in the other cells. In three PBEsol tests outside metals, a quarter of the coverage moved a line by 0.14 to 0.37 eV, or 14 to 27% of the species' change to the vacuum level. A line also depends on its structure: bonds 0.02 Å shorter moved one molecule's Hf 4f by 0.22 eV.", "substrate": {"about": "Its own lines are of a hole on one atom near the clean slab's middle, which is only 3 Å under its outermost atoms, moved by their initial-state shifts to the mean of that element's atoms there.", "binding_energy_eV": {"Al 2p3/2": {"r²SCAN": 78.69, "HSE06": 78.57, "PBEsol": 78.47}, "O 1s": {"r²SCAN": 535.34, "HSE06": 535.24, "PBEsol": 535.46}}, "electronic_permittivity_in_the_slab's_middle_in_r²SCAN": 3.2, "change_of_the_vacuum_level_from_the_clean_face's_in_r²SCAN_eV": 0.13}, "lines": [{"line": "O 1s", "atom": "O1", "which_is": "O, bonded to O and Al of the surface", "atoms_like_it_with_itself": 1, "bond_lengths_ang": {"surface O": [1.53], "surface Al": [1.77]}, "height_over_the_clean_face's_outermost_heavy_atom_ang": 1.3, "doubt": "Its energy was slow to settle, probably as electrons drifted into a level that the hole pulls down. So every functional's value may include some or all of that transfer, and a measured line may be split, or lie higher. ", "binding_energy_eV": {"r²SCAN": 536.54, "HSE06": 536.92, "PBEsol": 536.45}, "shifts": [{"from": "the substrate's own line", "eV": {"r²SCAN": 1.2, "HSE06": 1.69, "PBEsol": 0.99}, "initial-state_part_in_r²SCAN_eV": 1.63, "final-state_part_in_r²SCAN_eV": -0.43}, {"from": "free H2O's O bonded to 2 H", "eV": {"r²SCAN": -3.36, "HSE06": -2.98, "PBEsol": -3.45}, "initial-state_part_in_r²SCAN_eV": 0.43, "final-state_part_in_r²SCAN_eV": -3.79}], "in_r²SCAN": {"bader_charge_without_and_with_the_hole_e": [-0.68, -0.39], "species'_gain_of_bader_electrons_with_the_hole": 0.71, "correction_for_the_hole's_images_already_included_eV": 2.08}}, {"line": "O 1s", "atom": "O2", "which_is": "surface O bonded to 3 Al, and to O of the species", "atoms_like_it_with_itself": 1, "bond_lengths_ang": {"Al": [1.81, 1.85, 1.96], "species O": [1.53]}, "height_over_the_clean_face's_outermost_heavy_atom_ang": -0.2, "doubt": "Its energy was slow to settle, probably as electrons drifted into a level that the hole pulls down. So every functional's value may include some or all of that transfer, and a measured line may be split, or lie higher. ", "binding_energy_eV": {"r²SCAN": 537.76, "HSE06": 537.8, "PBEsol": 537.92}, "shifts": [{"from": "the substrate's own line", "eV": {"r²SCAN": 2.42, "HSE06": 2.56, "PBEsol": 2.45}, "initial-state_part_in_r²SCAN_eV": 2.3, "final-state_part_in_r²SCAN_eV": 0.12}], "in_r²SCAN": {"bader_charge_without_and_with_the_hole_e": [-1.03, -0.63], "correction_for_the_hole's_images_already_included_eV": 2.11}}, {"line": "Al 2p3/2", "atom": "Al3", "which_is": "surface Al bonded to 3 O, and to O of the species", "atoms_like_it_with_itself": 1, "bond_lengths_ang": {"O": [1.7, 1.7, 1.81], "species O": [1.77]}, "height_over_the_clean_face's_outermost_heavy_atom_ang": 0.4, "binding_energy_eV": {"r²SCAN": 78.95, "HSE06": 78.93, "PBEsol": 78.78}, "shifts": [{"from": "the substrate's own line", "eV": {"r²SCAN": 0.26, "HSE06": 0.36, "PBEsol": 0.31}, "initial-state_part_in_r²SCAN_eV": -0.24, "final-state_part_in_r²SCAN_eV": 0.5}], "in_r²SCAN": {"bader_charge_without_and_with_the_hole_e": [2.46, 2.92], "correction_for_the_hole's_images_already_included_eV": 2.16}}], "agreement_of_the_functionals": {"shifts_whose_sign_they_agree_on": 4, "shifts_whose_sign_they_disagree_on": 0, "their_mean_span": "0.35 eV, or 19% of the shifts' mean size"}, "clean_face's_top_atoms'_binding_energies_in_r²SCAN_eV": ["Al bonded to 3 O, 0.0 Å deep: 79.04", "O bonded to 3 Al, 0.1 Å deep: 535.48", "Al bonded to 6 O, 1.0 Å deep: 78.19", "Al bonded to 6 O, 1.3 Å deep: 78.65"], "structure": {"about": "In Å, with z along the outward normal. The atoms with lines are numbered, and the rest of the species and the slab's nearest atoms follow.", "cell_ang": [[12.576, 0.0, 0.0], [-6.288, 10.891, 0.0], [0.0, 0.0, 19.0]], "atoms": ["O1 0.00 0.00 0.00", "O2 0.20 -0.03 -1.52", "Al3 -1.40 0.57 -0.93", "O -1.61 2.18 -1.43", "O -2.62 -0.51 -1.44", "Al 1.40 1.10 -2.35", "Al 0.47 -1.60 -2.65", "O 1.64 -0.40 -3.58", "O -0.01 1.53 -3.58", "O -0.69 -2.47 -1.46", "O 1.85 -2.08 -1.46", "O -1.10 -1.10 -3.60", "O 0.98 2.58 -1.44", "O 2.87 0.64 -1.44", "Al -3.12 2.60 -2.30", "O -4.24 1.50 -1.42", "Al -2.22 -2.03 -2.30", "O -2.85 1.16 -3.60", "Al -4.01 0.02 -2.58", "Al 3.16 -1.02 -1.28", "Al -0.44 3.11 -2.57", "Al -1.33 0.53 -4.45"]}, "run_times": ["the ground state of a slab in VASP, in PBEsol and then r²SCAN and then HSE06, with its answer to a field (141 atoms): 1,688 s on 16 vCPUs (AMD EPYC).", "a core hole of a slab in VASP, in PBEsol and then r²SCAN and then HSE06, 3 runs (141 atoms): 629 to 1,749 s each on 16 vCPUs (AMD EPYC, Intel Xeon)."]}